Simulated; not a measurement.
{"formula": "NiRhPtZn", "space_group": "I-4m2", "property": "plasma frequency and Fermi velocity", "method": {"name": "r²SCAN", "program": "The DFT code and BoltzTraP2 26.3.1", "known_error": "In our tests on 28 metals, its plasma frequencies missed the measured ones by 13% in the median and were mostly too high, most of all in the magnets Fe and FeSn, at 1.7 and 2.6 times the measured."}, "notes": ["BoltzTraP2 interpolated the bands from 330 irreducible k-points. The sums over the Fermi surface are at 300 K, without spin–orbit coupling. The plasma frequency is Drude's, unscreened. All electrons are taken to have one mean free path λ, which isn't calculated. Correlations that make electrons heavier are left out.", "These are the figures of the magnetic order that is given, and can change much with that order.", "The remaining notes are on the crystal's structure and ground state.", "r²SCAN can give a metal moments that are too large, or that the real one lacks, and can choose the wrong order."], "structure": {"cell": {"a": 3.946, "c": 6.821}, "sites": [["Ni", "2a", 0, 0, 0], ["Rh", "2c", 0, 0.5, 0.25], ["Pt", "2d", 0, 0.5, 0.75], ["Zn", "2b", 0, 0, 0.5]], "relaxed_in": "r²SCAN", "starting_structure": "a calculated one from the Alexandria database"}, "values": {"plasma_frequency_eV": 5.7, "rms_fermi_velocity_1e5_m_per_s": 5.9, "resistivity_times_mean_free_path_1e-16_ohm_m2": 10.2, "lowest_plasma_frequency_eV": 5.62, "highest_plasma_frequency_eV": 5.86, "resistivity_times_mean_free_path_along_best_axis_1e-16_ohm_m2": 10.1, "resistivity_times_mean_free_path_along_worst_axis_1e-16_ohm_m2": 10.5, "spin_polarisation_of_current_percent": 55}, "ground_state": {"method": "r²SCAN", "program": "dft", "energy_above_hull_meV_per_atom": 42, "magnetic_order": "ferromagnetic"}, "notes_on_the_results": {"notes": ["The plasma frequency is 5.62 eV in the ab plane and 5.86 along c, with a root mean square of 5.70.", "The resistivity times λ is 10.1 × 10⁻¹⁶ Ω m² in the ab plane and 10.5 along c, with a harmonic mean of 10.2.", "The mean plasma frequency is 5.02 eV for the majority spin and 2.69 eV for the minority spin, which add in squares. In these sums the two spins have 0.17 and 0.31 states per eV and atom, with root-mean-square velocities of 8.78 and 3.46 × 10⁵ m/s. With one relaxation time, the current's spin polarisation is 55%, in favour of the majority spin."]}, "run_times": {"this_property": ["r²SCAN single point with band energies, 3 runs (4 atoms, 4,000 k-points, spin-polarised): from 20 s (bands at 330 k-points) to 21 s (bands at 163 k-points) on 16 vCPUs (AMD EPYC), summing to 61 s.", "BoltzTraP2, band interpolation and Boltzmann transport, 2 runs (4 atoms, 11 bands): 21 s (163 irreducible k-points) and 23 s (330 irreducible k-points) on 4 vCPUs (AMD EPYC).", "Together these used 19 vCPU-minutes."]}}